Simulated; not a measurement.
{"formula": "C6H9N3OS", "space_group": "P2_1/c", "property": "relaxed structure and formation energy", "method": {"name": "r²SCAN+rVV10", "program": "dft", "known_error": "On molecular and organic crystals with hydrogen in our tests, none with a Hubbard U, it put 14 formation energies 0.1 eV per atom below their measured enthalpies, and made volumes 5% too small, on average. Its competing phases and elements may have used any of our builds. Put on one zero, their energies agreed within 0.13 meV per atom in nine of ten, but about one magnetic run in fifty ended in another state."}, "notes": ["DFT took every step of the relaxation. No distortion of lower symmetry was looked for, except any that an order of spins or orbitals brings, so the crystal may be unstable against one.", "The hull is built from a list of measured and predicted phases of these elements, in the same method. Most of those were relaxed by a learned potential and then loosely by DFT, which in a few left the potential's cell as it was.", "The formation energy leaves out zero-point energy, which matters with so much hydrogen, and in our tests those of compounds rich in N–H bonds lay 0.06 to 0.19 eV per atom below their measured enthalpies.", "The cohesive energy is relative to free atoms, and not to free molecules.", "An organic compound can lie far above the hull and still keep, since its bonds change only over high barriers.", "The groups are judged by their atoms' distances, and leave out bonds to metals.", "A label such as C1 counts that element's sites, in the structure's order.", "The formation energy is relative to graphite, H₂ molecules, O₂ molecules, N₂ molecules and orthorhombic S₈.", "Our list of phases has no other structure of this formula, so none was compared.", "In a crystal of molecules, the gap in r²SCAN+rVV10 was typically 35 to 45% narrower than by G₀W₀ in our tests."], "values": {"formation_energy_eV_per_atom": -0.169, "energy_above_hull_meV_per_atom": 190, "cohesive_energy_eV_per_atom": 4.55, "band_gap_eV": 3.46, "gap_is_direct": true, "least_direct_gap_eV": 3.46, "density_g_per_cm3": 1.51, "volume_Å3_per_atom": 9.44, "magnetic_order": "none", "covalent_groups_of_non_metals_per_formula_unit": {"C6H9N3OS": 1}, "dimensions_of_bonding": 0, "is_polar": false, "nearest_neighbours_Å": {"H–N": 1.02, "H–O": 1.04, "C–H": 1.09, "C–N": 1.16, "C–O": 1.31, "C–C": 1.4, "C–S": 1.71}, "neighbours": {"C1 and C2": "3 H at 1.09 Å and 1 N at 1.45 Å", "C3": "1 N at 1.16 Å and 1 C at 1.40 Å (N–C–C 179°)", "C4": "1 N at 1.33 Å, 1 C at 1.44 Å (N–C–C 118°) and 1 S at 1.71 Å", "C5": "3 C (1 at 1.40, 1 at 1.43 and 1 at 1.44 Å)", "C6": "1 O at 1.31 Å, 1 N at 1.32 Å and 1 C at 1.43 Å", "H1, H2, H3, H5, H6 and H7": "1 C at 1.09 Å", "H4": "1 N at 1.02 Å, facing 1 N at 2.05 Å (N–H···N 156°)", "H8": "1 O at 1.04 Å, facing 1 S at 1.84 Å (O–H···S 158°)", "H9": "1 N at 1.02 Å, facing 1 S at 2.43 Å (N–H···S 145°)", "O": "1 H at 1.04 Å and 1 C at 1.31 Å", "N1 and N3": "1 H at 1.02 Å and 2 C at 1.32 to 1.45 Å (C–N–C 124°)", "N2": "1 C at 1.16 Å", "S": "1 C at 1.71 Å"}, "lowest_mixture_of_other_formulas": [{"formula": "(NH4)2S", "space_group": "Fm-3m", "share_of_atoms": 0.321, "formation_energy_eV_per_atom": -0.377, "structure_is_from": "OQMD"}, {"formula": "NH4CH2O2N", "space_group": "Ibam", "share_of_atoms": 0.275, "formation_energy_eV_per_atom": -0.731, "structure_is_from": "the Materials Project"}, {"formula": "C", "share_of_atoms": 0.258}, {"formula": "C3H6N6", "space_group": "P2_1/c", "share_of_atoms": 0.083, "formation_energy_eV_per_atom": -0.23}, {"formula": "(NH4)2S5", "space_group": "P2_1/c", "share_of_atoms": 0.062, "formation_energy_eV_per_atom": -0.3, "structure_is_from": "the Materials Project"}], "energy_above_that_mixture_meV_per_atom": 190}, "measured": ["The calculation began from the structure of COD 1506287 (Basheer and Rappoport, Organic letters, 2006, doi:10.1021/ol062322z).", "Measured: volume 9.88 Å³/atom (293 K, diffraction).", "Measured: volume 10.01 Å³/atom (173 K, diffraction)."], "structure": {"cell": {"a": 6.333, "b": 9.349, "c": 13.782, "beta": 112.24}, "sites": [["C", "4e", 0.0488, 0.1931, 0.2634], ["C", "4e", 0.2024, 0.6476, 0.0292], ["C", "4e", 0.279, 0.123, 0.0201], ["C", "4e", 0.3096, 0.241, 0.676], ["C", "4e", 0.3831, 0.2336, 0.0908], ["C", "4e", 0.4447, 0.6864, 0.9287], ["H", "4e", -0.001, 0.1963, 0.768], ["H", "4e", 0.0993, 0.6229, 0.2574], ["H", "4e", 0.0843, 0.5979, 0.958], ["H", "4e", 0.0665, 0.1021, 0.1273], ["H", "4e", 0.1721, 0.1616, 0.3403], ["H", "4e", 0.1129, 0.7276, 0.0567], ["H", "4e", 0.2709, 0.5664, 0.0902], ["H", "4e", 0.3994, 0.569, 0.8102], ["H", "4e", 0.4632, 0.6998, 0.5565], ["O", "4e", 0.3396, 0.578, 0.8708], ["N", "4e", 0.1438, 0.1769, 0.1833], ["N", "4e", 0.1883, 0.0328, 0.9609], ["N", "4e", 0.3827, 0.7189, 0.0075], ["S", "4e", 0.4235, 0.1076, 0.7661]], "relaxed_in": "r²SCAN+rVV10", "before_relaxation": {"source": "a measured one from the Crystallography Open Database", "space_group": "P2_1/c", "cell": {"a": 6.426, "b": 9.444, "c": 14.066, "beta": 110.2}, "sites": [["C", "4e", 0.0504, 0.1818, 0.2595], ["C", "4e", 0.2158, 0.6432, 0.0341], ["C", "4e", 0.276, 0.1219, 0.0165], ["C", "4e", 0.3087, 0.2493, 0.6723], ["C", "4e", 0.3812, 0.2292, 0.0877], ["C", "4e", 0.4486, 0.6923, 0.9323], ["H", "4e", 0.0023, 0.224, 0.7653], ["H", "4e", 0.0769, 0.618, 0.2569], ["H", "4e", 0.092, 0.636, 0.983], ["H", "4e", 0.0931, 0.111, 0.1381], ["H", "4e", 0.1576, 0.161, 0.3246], ["H", "4e", 0.161, 0.697, 0.069], ["H", "4e", 0.259, 0.564, 0.062], ["H", "4e", 0.3681, 0.5774, 0.8231], ["H", "4e", 0.4576, 0.718, 0.5516], ["O", "4e", 0.3392, 0.5895, 0.8733], ["N", "4e", 0.1464, 0.1697, 0.1799], ["N", "4e", 0.1874, 0.0361, 0.959], ["N", "4e", 0.3921, 0.7177, 0.0123], ["S", "4e", 0.4196, 0.1197, 0.7611]]}}, "notes_on_the_results": {"notes": ["Its volume ends 6% smaller than in the measured structure from which it began. The calculation leaves out thermal and zero-point expansion.", "The strongest bonds, judged by their lengths, form separate C₆H₉ON₃S groups, and the shortest contact between those is H–N at 2.05 Å. Between atoms other than H it is N–N at 3.01 Å.", "Started from a learned potential's guess instead, DFT ends with 80 of the 80 atoms over 0.15 Å from the places that are given, by up to 0.86 Å for H, in a cell that is strained by up to 7%. That is 13 meV higher for all 80 atoms together, though on another k-mesh.", "No moments survive from a start with parallel spins.", "The band gap is direct, at Γ."]}, "run_times": {"relaxation_and_ground_state": ["The learned potential PET-MAD, first guess at the structure, which DFT may not use (80 atoms): 49 s on 4 vCPUs (AMD EPYC).", "r²SCAN+rVV10 single point, 2 runs (80 atoms, 12 k-points, spin-polarised): 23 to 26 s each on 16 vCPUs (Intel Xeon).", "r²SCAN+rVV10 relaxation, 7 runs (80 atoms): from 11 s (60 k-points, 2 steps) to 2.0 min (16 k-points, 11 steps) on 16 vCPUs, summing to 4.7 min.", "r²SCAN+rVV10 single point with band energies, 2 runs (80 atoms, 16 k-points): 6 s (bands at 5 k-points) and 52 s (bands at 62 k-points) on 16 vCPUs.", "Together these used 1.8 vCPU-hours."]}}